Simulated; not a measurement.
{"formula": "Cu2BeSiTe4", "space_group": "I-42m", "property": "electric field gradients and quadrupole couplings", "method": {"name": "r²SCAN+rVV10", "program": "dft", "known_error": "In our tests on 74 crystals, 83 quadrupole couplings of various elements lay typically 10% from the measured ones, and within 25% four times in five, though small ones can be far off."}, "notes": ["The gradients are for atoms at rest. Vzz is the tensor's principal value of largest size. A coupling is the size of eQVzz/h, for the isotope's tabulated quadrupole moment Q (Stone, IAEA, INDC(NDS)-0833, 2021).", "Spin–orbit coupling is left out, which can move the gradients at and beside Te. In our tests it moved some heavy elements' by next to nothing, and Bi's in Bi₂Se₃ by over half.", "The remaining notes are on the crystal's structure and ground state.", "The ground state's two gaps alone don't show whether spin–orbit coupling has inverted the bands.", "r²SCAN+rVV10 puts Cu's and Ag's filled d levels too high, so such a compound's gap is typically 0.6 to 1.1 eV too narrow, and can close.", "With spin–orbit coupling a gap in r²SCAN+rVV10 is usually too narrow, unless the bands are inverted, so it needn't be nearer the real one than the gap without."], "values": {"sites": {"Cu": {"Vzz_1e21_V_per_m2": -1.41, "asymmetry": 0.0, "Vzz_axis": "along c", "isotope": "63Cu", "quadrupole_coupling_size_MHz": 7.51, "highest_NQR_line_MHz": 3.75}, "Be": {"Vzz_1e21_V_per_m2": 0.049, "asymmetry": 0.0, "isotope": "9Be", "quadrupole_coupling_size_MHz": 0.062, "highest_NQR_line_MHz": 0.031}, "Si": {"Vzz_1e21_V_per_m2": 0.5, "asymmetry": 0.0}, "Te": {"Vzz_1e21_V_per_m2": 43.5, "asymmetry": 0.44}}}, "structure": {"cell": {"a": 5.786, "c": 11.838}, "sites": [["Cu", "4d", 0, 0.5, 0.25], ["Be", "2a", 0, 0, 0], ["Si", "2b", 0, 0, 0.5], ["Te", "8i", 0.244, 0.244, 0.1245]], "relaxed_in": "r²SCAN+rVV10", "starting_structure": "a calculated one, made by putting other elements into a structure from the Materials Project or the Crystallography Open Database and relaxing it with the learned potential PET-OMat"}, "ground_state": {"method": "r²SCAN+rVV10", "program": "dft", "energy_above_hull_meV_per_atom": 33, "magnetic_order": "none"}, "notes_on_the_results": {"notes": ["By Löwdin's projections, Cu's d orbitals hold 9.83 electrons, and dxy + dx²−y² − (dxz + dyz)/2 − dz² is −0.01, with z along the axis of Vzz. These counts move charge from anions to cations, so they compare only between sites with like neighbours, and to about 0.03 electron. A positive imbalance makes Vzz more positive, but uneven p orbitals, which aren't counted, often outweigh it."]}, "run_times": {"this_property": ["r²SCAN+rVV10 single point with electric field gradients (8 atoms, 200 k-points): 17 s on 4 vCPUs (AMD EPYC).", "r²SCAN+rVV10 single point (8 atoms, 200 k-points): 19 s on 4 vCPUs (AMD EPYC).", "Together these used 2.4 vCPU-minutes."]}}